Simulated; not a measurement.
{"formula": "Li2GeO3", "space_group": "C2/m", "property": "effective masses", "method": {"name": "r²SCAN without spin–orbit coupling or phonons, as the bare bands' conductivity masses, averaged over each edge's carriers at 300 K", "program": "The DFT code and BoltzTraP2 26.3.1", "known_error": "In our tests against HSE06 with spin–orbit coupling, r²SCAN's mean masses were 8% off for the electrons of 12 semiconductors and 13% off for the holes of nine, which were mostly too light."}, "notes": ["A carrier's mass is the harmonic mean over directions.", "The distance to the next band is the least at one k-point, among the states within 0.1 eV of the edge.", "Coordinates of k are in the reciprocal axes of the conventional cell.", "The remaining notes are on the crystal's structure and ground state.", "The gap in r²SCAN is typically 20 to 30% too narrow, by our tests."], "structure": {"cell": {"a": 4.943, "b": 8.543, "c": 5.043, "beta": 109.38}, "sites": [["Li", "2a", 0, 0, 0], ["Li", "2d", 0, 0.5, 0.5], ["Li", "4g", 0, 0.3397, 0], ["Ge", "4h", 0, 0.1674, 0.5], ["O", "4i", 0.2142, 0, 0.7246], ["O", "8j", 0.2442, 0.1802, 0.278]], "relaxed_in": "r²SCAN", "starting_structure": "a calculated one from the Open Quantum Materials Database"}, "values": {"electron_mass_mₑ": 0.53, "electron_masses_by_direction_mₑ": {"at 7° from the normal to the ab plane": 0.63, "across that direction": 0.49}, "electron_density_of_states_mass_mₑ": 0.52, "effective_density_of_conduction_states_at_300_K_per_cm3": 9.5e+18, "conduction_bottom_at": "Γ", "distance_to_the_next_conduction_band_eV": 2.18, "hole_mass_mₑ": 2.2, "hole_masses_by_direction_mₑ": {"at 4° from [101]": 1.3, "along b": 3.1, "at 6° from [10−1]": 3.8}, "hole_density_of_states_mass_mₑ": 3.1, "effective_density_of_valence_states_at_300_K_per_cm3": 1.4e+20, "valence_top_at": "zone-boundary point k = (0, 1, 0)", "distance_to_the_next_valence_band_eV": 0.06}, "ground_state": {"method": "r²SCAN", "program": "dft", "energy_above_hull_meV_per_atom": 0, "magnetic_order": "none"}, "run_times": {"this_property": ["r²SCAN single point with band energies (12 atoms, 100 k-points, bands at 159 k-points): 13 s on 4 vCPUs (Intel Xeon).", "r²SCAN single point with band energies, 4 runs (12 atoms, 100 k-points): from 6 s (bands at 301 k-points) to 9 s (bands at 320 k-points) on 16 vCPUs (Intel Xeon), summing to 30 s.", "BoltzTraP2, band interpolation and Boltzmann transport (12 atoms, 6 bands, 681 irreducible k-points): 16 s on 4 vCPUs (AMD EPYC).", "Together these used 9.9 vCPU-minutes."]}}